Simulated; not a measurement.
{"formula": "Ru2VGe", "space_group": "Fm-3m", "property": "Bader charges", "method": {"name": "r²SCAN, with Bader's analysis of the density", "program": "our DFT code", "known_error": "In our tests on over 100 crystals, our DFT code's and VASP's mean charges of an element differed by 0.01 e in the median, and by about 0.3 e at most, in perchlorates, where our DFT code's match a calculation with all the electrons."}, "notes": ["A Bader charge is not an oxidation state: in a salt it's usually smaller, and in an alloy it also counts how the atoms share the space.", "Our own script averages the atoms' charges, and gives any maximum of the density on a bond between two like atoms of a non-metal or metalloid to those atoms.", "Electrons between the atoms, as in an electride, count as an atom's unless the density has a maximum there.", "The remaining notes are on the crystal's structure and ground state.", "r²SCAN can give a metal moments that are too large, or that the real one lacks, and can choose the wrong order."], "caution": "The crystal's structure or ground state is in some doubt; see the notes after the results.", "values": {"mean_charges_e": {"Ru": -0.68, "V": 1.18, "Ge": 0.18}, "mean_basin_volumes_Å3": {"Ru": 16.0, "V": 9.0, "Ge": 12.5}}, "structure": {"cell": {"a": 5.983}, "sites": [["Ru", "8c", 0.25, 0.25, 0.25], ["V", "4a", 0, 0, 0], ["Ge", "4b", 0.5, 0.5, 0.5]], "relaxed_in": "r²SCAN", "starting_structure": "a calculated one from the Materials Project"}, "ground_state": {"method": "r²SCAN", "program": "our DFT code", "energy_above_hull_meV_per_atom": 0, "magnetic_order": "ferromagnetic", "kind_of_order_is_decided_in_this_method": false}, "notes_on_the_results": {"notes": ["The remaining notes are on the crystal's structure and ground state.", "The magnetic order is undecided, since the lowest states are too close to rank with confidence."]}, "run_times": {"this_property": ["Our DFT code, r²SCAN single point with Bader charges (4 atoms, 16×16×16 k-mesh, spin-polarised): 29 s on 4 vCPUs (AMD EPYC)."]}}